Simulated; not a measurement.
{"formula": "HgZnTe2", "space_group": "Cm", "property": "second-order optical susceptibility", "method": {"name": "r²SCAN perturbation theory to third order, for the electrons at low frequency with the ions held, on the structure from r²SCAN+rVV10", "program": "The DFT code, with our own scripts for the figures over directions", "known_error": "The error of these figures isn't known, since our tests against measurement counted no such run."}, "notes": ["The response has local fields but no excitons, and keeps r²SCAN's own gap, which is about 0.5 eV on its k-mesh, though a mesh can miss the band edges.", "If spin–orbit coupling, which this response leaves out, makes the real gap narrower than r²SCAN's is without it, the electrons' response is probably larger, and if it closes or inverts the gap these values don't hold.", "The remaining notes are on the crystal's structure and ground state.", "The ground state's two gaps alone don't show whether spin–orbit coupling has inverted the bands.", "Without spin–orbit coupling, a narrow gap in r²SCAN+rVV10 of a compound of Sb, Te, Hg or Tl can be too wide as well as too narrow.", "With spin–orbit coupling a gap in r²SCAN+rVV10 is usually too narrow, unless the bands are inverted, so it needn't be nearer the real one than the gap without."], "caution": "Some of these results are doubtful; see the notes after them.", "values": {"powder_d_pm_per_V": null, "largest_d_with_pump_and_harmonic_polarised_alike_pm_per_V": null}, "structure": {"cell": {"a": 14.747, "b": 4.436, "c": 7.739, "beta": 99.67}, "sites": [["Hg", "2a", 0, 0, 0], ["Hg", "2a", 0.2449, 0, 0.7335], ["Zn", "2a", 0.4938, 0, 0.4837], ["Zn", "2a", 0.7486, 0, 0.2426], ["Te", "2a", 0.194, 0, 0.0683], ["Te", "2a", 0.4384, 0, 0.7892], ["Te", "2a", 0.6747, 0, 0.5302], ["Te", "2a", 0.9301, 0, 0.3169]], "relaxed_in": "r²SCAN+rVV10", "starting_structure": "a calculated one from the Alexandria database"}, "ground_state": {"method": "r²SCAN+rVV10", "program": "dft", "energy_above_hull_meV_per_atom": 8, "magnetic_order": "none"}, "notes_on_the_results": {"notes": ["This run failed a check, so its figures are only in these notes, as calculated, and aren't given as values. In r²SCAN+rVV10 the least direct gap is only 0.51 eV, under our limit of 0.7 eV, below which a response of third order depends strongly on the gap, and may not be converged.", "d = χ⁽²⁾/2 in pm/V, with x along a, y along b and z normal to both: d₁₁ = +209, d₃₂ = −192, d₁₃ = −135, d₃₃ = +107, d₁₂ = −102, d₃₁ = +88.0, and symmetry gives the rest.", "Kurtz and Perry's root mean square over orientations, as for a powder, is 181 pm/V. With the pump and its harmonic polarised alike, d reaches 253 pm/V, at θ = 30° from z and φ = 180° from x.", "The electrons' refractive index at low frequency is 3.199 for light polarised at θ = 72° from z and φ = 0° from x; 3.241 along b; 3.247 at θ = 18° from z and φ = 180° from x (x lies along a, and z is normal to a and b). Miller's ratio, the powder's d over the cube of the mean susceptibility of 9.43, is 0.216 pm/V. The run bounds its own numerical error at 0.40 pm/V in an entry of d."]}, "run_times": {"this_property": ["r²SCAN DFPT Raman tensors and χ⁽²⁾ with their ground state (8 atoms, 75 k-points, 1,008-point k-mesh for the density and further k-points of its own for the field's response): 36 min on 16 vCPUs (Intel Xeon)."]}}